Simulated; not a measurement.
{"formula": "RbAuSe", "space_group": "Cmcm", "property": "surface energy and band edges", "of": {"face": "(1 1 0)", "termination": "Rb, with Se at 0.82 Å beneath it as cut"}, "method": {"name": "r²SCAN+rVV10 on a slab", "program": "dft"}, "notes": ["The cut breaks 11.2 Rb–Se (3.43 to 3.50 Å) bonds per nm², for the two new faces together.", "The slab is bare and stoichiometric. A learned potential (PET-OMat) chose its cut and starting positions, from which r²SCAN+rVV10 relaxed it.", "The values leave out spin–orbit coupling.", "The remaining notes are on the crystal's structure and ground state.", "The gap in r²SCAN+rVV10 is typically 20 to 30% too narrow, by our tests.", "With spin–orbit coupling a gap in r²SCAN+rVV10 is usually too narrow, so it needn't be nearer the real one than the gap without."], "caution": "Some of these results are doubtful; see the notes after them.", "structure": {"cell": {"a": 6.719, "b": 8.348, "c": 6.688}, "sites": [["Rb", "4c", 0, 0.3686, 0.25], ["Au", "4a", 0, 0, 0], ["Se", "4c", 0, 0.788, 0.25]], "relaxed_in": "r²SCAN+rVV10", "starting_structure": "a measured one from the Crystallography Open Database", "slab": {"atoms": 18, "thickness_A": 15.7, "surface_cell": {"a": 5.36, "b": 6.69, "gamma": 90.0}}}, "values": {"surface_energy_J_per_m2": null, "ionisation_energy_eV": null, "electron_affinity_eV": null}, "ground_state": {"method": "r²SCAN+rVV10", "program": "dft", "energy_above_hull_meV_per_atom": 0, "magnetic_order": "none"}, "notes_on_the_results": {"notes": ["More than 3.5 Å below the face, neighbouring atoms move 0.5 Å against each other as the slab relaxes, so it may no longer be a piece of this crystal. So its figures are unreliable, and none is given as a value."], "on_the_method": {"known_error": "None applies, since it gives no value."}}, "run_times": {"this_property": ["The learned potential PET-OMat, first guess at the structure, which DFT may not use (6 atoms): 10 s on 4 vCPUs (AMD EPYC).", "The learned potential PET-OMat, screening and relaxations of candidate slabs, 3 runs (at most 128 atoms): from 58 s (1 face) to 4.8 min (13 faces) on 16 vCPUs (AMD EPYC), summing to 6.8 min.", "r²SCAN+rVV10 relaxation in a fixed cell, 5 runs (cell with vacuum): from 13 s (18 atoms, 9 k-points, 4 steps) to 22 s (36 atoms, 9 k-points, 4 steps) on 16 vCPUs (AMD EPYC), summing to 96 s.", "r²SCAN+rVV10 single point, 7 runs: from 6 s (6 atoms, 54 k-points) to 30 s (18 atoms, 12 k-points, cell with vacuum) on 4 vCPUs (Intel Xeon), summing to 2.1 min.", "r²SCAN+rVV10 single point, 3 runs (9 k-points, cell with vacuum): from 14 s (30 atoms) to 16 s (42 atoms) on 16 vCPUs (AMD EPYC), summing to 45 s.", "r²SCAN+rVV10 single point with band energies, 2 runs (9 k-points, bands at 16 k-points, cell with vacuum): 33 s (36 atoms) and 35 s (42 atoms) on 16 vCPUs (AMD EPYC).", "r²SCAN+rVV10 single point with band energies, 2 runs (6 atoms, bands at 1 k-point): 5 s (45 k-points) and 8 s (64 k-points) on 4 vCPUs (Intel Xeon).", "HSE06 single point with band energies (6 atoms, 64 k-points, bands at 3 k-points): 19 s on 16 vCPUs (AMD EPYC).", "HSE06 single point, 2 runs (4 k-points, cell with vacuum): 32 s (24 atoms) and 44 s (30 atoms) on 16 vCPUs (AMD EPYC).", "Together these used 3.3 vCPU-hours.", "These runs were for 3 cuts of its faces together."]}}